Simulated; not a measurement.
{"formula": "NpAm2O6", "space_group": "P-3m1", "property": "Bader charges", "method": {"name": "r²SCAN+U (U = 1 eV on Np), with Bader's analysis of the density", "program": "our DFT code", "known_error": "In our tests on over 100 crystals, our DFT code's and VASP's mean charges of an element differed by 0.01 e in the median, and by about 0.3 e at most, in perchlorates, where our DFT code's match a calculation with all the electrons."}, "notes": ["Sites are numbered by element in the order of the structure's list, and are given only where an element's atoms differ by 0.05 e or more.", "A Bader charge is not an oxidation state: in a salt it's usually smaller, and in an alloy it also counts how the atoms share the space.", "Our own script averages the atoms' charges, and gives any maximum of the density on a bond between two like atoms of a non-metal or metalloid to those atoms.", "Electrons between the atoms, as in an electride, count as an atom's unless the density has a maximum there.", "The values leave out spin–orbit coupling.", "The remaining notes are on the crystal's structure and ground state.", "Nearly all the compounds of Am from which the hull is built are copies of like elements' compounds, so a missing competing phase is likelier than usual.", "A partly filled 5f shell has several states in r²SCAN, and a calculation can end in one that is up to 0.1 eV per atom above the lowest, with another gap and another ranking of the magnetic orders. In our tests against measurement, r²SCAN bound trivalent americium too weakly, by about 0.8 eV for each Am atom, and tetravalent by 0.4. So it can make americium divalent where it really isn't.", "The ground state's moments on neptunium and americium are the spins alone, without the orbital moments that spin–orbit coupling brings. The real moments on neptunium and americium, and their order, may be quite different, or they may vanish.", "r²SCAN+U can choose the wrong magnetic order, or give one to a crystal that really has none."], "caution": "The crystal's structure or ground state is in some doubt; see the notes after the results.", "structure": {"cell": {"a": 3.815, "c": 9.355}, "sites": [["Np", "1a", 0, 0, 0], ["Am", "2d", "1/3", "2/3", 0.3343], ["O", "2c", 0, 0, 0.2478], ["O", "2d", "1/3", "2/3", 0.08], ["O", "2d", "1/3", "2/3", 0.5829]], "relaxed_in": "r²SCAN+U (U = 1 eV on Np)", "starting_structure": "a guess, made by putting other elements into another crystal's structure, with its cell estimated from like compounds, by learned potentials and a fit to DFT's volumes"}, "values": {"mean_charges_e": {"Np": 2.61, "Am": 2.33, "O": -1.21}, "charges_of_unlike_sites_e": {"O1": -1.21, "O2": -1.24, "O3": -1.18}, "mean_basin_volumes_Å3": {"Np": 15.2, "Am": 15.3, "O": 12.0}}, "ground_state": {"method": "r²SCAN+U", "program": "our DFT code", "energy_above_hull_meV_per_atom": 7, "magnetic_order": "ferromagnetic"}, "notes_on_the_results": {"notes": ["The remaining notes are on the crystal's structure and ground state.", "r²SCAN puts the filled 5f levels of americium too high and the empty ones too low, which can close a gap, and then makes its magnetic order unreliable. Such salts are usually insulators, so the real crystal may well have a gap."]}, "run_times": {"this_property": ["Our DFT code, r²SCAN+U single point with Bader charges (9 atoms, 882 k-points, spin-polarised): 59 s on 16 vCPUs (Intel Xeon)."]}}